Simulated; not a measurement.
{"formula": "NaLiTl2Te2", "space_group": "Ibam", "property": "orbital make-up of the electronic states", "method": {"name": "r²SCAN+rVV10, with Löwdin's projections of the states", "program": "our DFT code", "known_error": "In our tests on 61 crystals, our DFT code and VASP agreed within 0.05 eV on a centre and 1 point on a share nine times in ten, but another choice of orbitals often changes a share by 10 to 60% of itself, and typically moves a centre by 0.1 eV, or by 0.3 for an early metal's d and 0.7 for a metal's p."}, "notes": ["Our DFT code projects the states on free atoms' orbitals, made orthogonal by Löwdin's method, and our own script averages over energy, so counts and shares are approximate.", "A shell's centre is the mean energy of the middle 80% of its filled states, over all its element's atoms, and its marks are the means around their 10% and 90% points. Its count includes its share of the bonds, so a formally empty shell has one too.", "Energies are from the valence-band top, and states are counted down to −17 eV. A shell may have gaps between its marks, so its centre is a mean and needn't be a level. Weight in a distant band can pull a mark far out, and the centre too.", "The shares of the highest filled and the lowest empty state are means over any states that are degenerate with them. Those within 0.3 eV can differ, since a flatter band nearby can outweigh that state.", "The rest of the states lies in shells that aren't named, such as most elements' outer s, or in no orbital, as between the atoms. Most metals' empty p shells aren't projected on, so their neighbours' counts and shares take in part of that weight.", "These states are calculated without spin–orbit coupling, which would split Te 5p and Tl 6p.", "The remaining notes are on the crystal's structure and ground state.", "The gap in r²SCAN+rVV10 is typically 20 to 30% too narrow, by our tests.", "With spin–orbit coupling a gap in r²SCAN+rVV10 is usually too narrow, so it needn't be nearer the real one than the gap without."], "structure": {"cell": {"a": 7.018, "b": 14.722, "c": 6.96}, "sites": [["Na", "4a", 0, 0, 0.25], ["Li", "4b", 0.5, 0, 0.25], ["Tl", "8j", 0.2518, 0.3314, 0], ["Te", "8j", 0.224, 0.6121, 0]], "relaxed_in": "r²SCAN+rVV10", "starting_structure": "a calculated one from the Alexandria database"}, "values": {"filled_shells": {"Tl 6s": {"electrons_per_atom": 1.9, "centre_eV": -4.82, "lower_mark_eV": -5.7, "upper_mark_eV": -0.7}, "Tl 6p": {"electrons_per_atom": 1.1, "centre_eV": null, "lower_mark_eV": null, "upper_mark_eV": -0.9}, "Te 5s": {"electrons_per_atom": 1.8, "centre_eV": -10.11, "lower_mark_eV": -10.9, "upper_mark_eV": -8.5}, "Te 5p": {"electrons_per_atom": 4.8, "centre_eV": -1.49, "lower_mark_eV": -3.6, "upper_mark_eV": -0.4}}, "shares_within_0.3_eV_of_the_valence_band_top_percent": {"Te 5p": 72, "Tl 6s": 19, "Tl 6p": 5, "Te 5s": 1, "the rest": 3}, "shares_within_0.3_eV_of_the_conduction_band_bottom_percent": {"Tl 6p": 68, "Te 5s": 12, "Te 5p": 9, "Tl 6s": 1, "the rest": 10}, "shares_of_the_highest_filled_state_percent": {"Te 5p": 77, "Tl 6s": 20, "Tl 6p": 2, "the rest": 2}, "shares_of_the_lowest_empty_state_percent": {"Tl 6p": 67, "Te 5s": 18, "Te 5p": 2, "the rest": 12}}, "ground_state": {"method": "r²SCAN+rVV10", "program": "our DFT code", "energy_above_hull_meV_per_atom": 51, "magnetic_order": "none"}, "notes_on_the_results": {"notes": ["Part of Tl 6p lies far down, among the s bands, which pull its lower mark down to −9.8 eV, and can pull its centre too, which comes out at −2.82 eV, so neither is given as a value."]}, "run_times": {"this_property": ["Our DFT code, r²SCAN+rVV10 single point with density of states (12 atoms, 4×4×4 k-mesh, 9×9×9 k-mesh for the density of states): 45 s on 16 vCPUs (Intel Xeon)."]}}